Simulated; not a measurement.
{"material": "P2₁/m MoTe₂(001) on P6₃/mmc VP(10-10)", "family": "joints between two conductors", "design": {"substrate": "VP", "film": "MoTe2 P2_1/m", "fit": 1}, "method": "One abrupt interface between two stoichiometric slabs in vacuum, at 0 K, with the film strained to the substrate. Indices are on the axes of each space group's standard setting. Each crystal was relaxed beforehand in r²SCAN+rVV10 in VASP. The learned potential PET-MAD ranked its faces and endings, and with D3 chose the arrangement, and but for magnetic metals and some other magnets set the film's thinning and inner displacements and each slab's far face, which DFT holds as they are. r²SCAN+rVV10 in our DFT code (PAW, 480 eV, dipole correction) relaxed up to 6 Å on each side of the interface, and the same atoms of each slab alone, for up to three pairs of endings. The values are those of the pair with the highest work of separation less the cost of its two cuts, which is the potential's less what the bare slabs gain in DFT.", "check_against_measurements": {"summary": "The works were compared with published values for 30 pairs. The 6 pairs of solid elements, whose values rest on estimated surface energies, were 0.27 J/m² off (root mean square), but the 24 of a metal on a carbide, nitride or boride, mostly measured as liquid drops and then raised by 28% (the median by which the solid metals' calculated surface energies exceed their liquids' measured surface tensions), were 1.3 J/m² too high on average, and their differences hardly beat predicting none (1.15 against 1.26 J/m²). The work functions of 41 faces, nearly all of elements, were 0.31 eV off, and 0.11 eV too low on average. Works between other compounds, and the distance, are unchecked. About a fifth of the library was added after this comparison: most of its magnets, ordered alloys and semimetals, every crystal of over 24 atoms, and those with Pr, Nd or a noble gas.", "properties": {"work of separation": {"bar": "missed, with an error in a change of 1.18 J/m², against a bar of 0.45 and 1.44 for predicting no change", "least_change_taken_as_resolved": "1.45 J/m²"}, "contact potential": {"bar": "missed, with an error in a change of 0.41 eV, against a bar of 0.30 and 0.82 for predicting no change", "least_change_taken_as_resolved": "0.45 eV"}}}, "warnings": ["Nothing tests how far the two crystals would react in time, or whether this interface could be grown. Other faces, endings or oxygen contents can give very different values."], "caution": "Some of these results are doubtful; see the notes after them.", "substrate": {"formula": "VP", "space_group": "P6_3/mmc", "lattice_lengths_A": [3.137, 3.137, 6.195], "face": "(10-10)", "cells_in_the_ending": 1, "outer_planes_before_relaxing": "P, V₂ at 0.9 Å, P at 1.8 Å, P at 2.7 Å", "on_the_relaxed_bare_face": "each element's outermost atom lies at a depth of 0.0 Å for P and 1.0 Å for V", "bare_work_function_eV": 4.9}, "film": {"formula": "MoTe2", "space_group": "P2_1/m", "lattice_lengths_A": [6.331, 3.497, 14.167], "face": "(001)", "cells_in_the_ending": 1, "outer_planes_before_relaxing": "Te, Te at 0.6 Å, Mo₂ at 2.1 Å", "on_the_relaxed_bare_face": "each element's outermost atom lies at a depth of 0.0 Å for Te and 1.9 Å for Mo", "note": "The lattice lengths are the unstrained crystal's, and the bare levels the strained film's.", "bare_work_function_eV": 4.69}, "fit": "6 cells of MoTe₂(001) on 7 of VP(10-10), with [010] along [1-21-3], in 136.1 Å² and 212 atoms; the film is strained by +3.6% and −1.1% in the plane and −1.2% along its normal", "values": {"work_of_separation_J_per_m2": 0.65, "shortest_distance_across_A": 2.55, "contact_potential_eV": -0.2}, "standard_errors": {"contact_potential_eV": 0.01}, "definitions": {"work_of_separation_J_per_m2": "The energy to part the interface into two relaxed slabs, with the film still strained.", "shortest_distance_across_A": "The shortest distance between an atom of the substrate and one of the film.", "contact_potential_eV": "The film's work function less the substrate's, on the bare faces that join.", "standard_errors": "Rough allowances for tied endings, a field in a slab, charge in r²SCAN's bands or a semimetal's gap on the k-mesh. They aren't statistical, and leave out the method's own error."}, "search": ["the learned potential PET-MAD, with D3's dispersion, relaxed 32 placings of 2 pairs of endings, and has a work of separation of 0.66 J/m² for this one", "VP ends, before relaxing and in one cell of its face, in P, V₂ at 0.9 Å, P at 1.8 Å, P at 2.7 Å", "MoTe₂ ends, before relaxing and in one cell of its face, in Te, Te at 0.6 Å, Mo₂ at 2.1 Å"], "other_endings": ["in the same DFT with MoTe₂ ending in another arrangement of the same planes, which ranks 0.01 J/m² behind: contact potential −0.18 eV and work of separation 0.65 J/m², with a bare work function of 4.72 eV for MoTe₂ and Te–P nearest across (its joined cell's furthest atom, of Mo, moved 1.51 Å; less sure, for a rearranged joined cell and a slab that may have changed form)", "another pair of endings ties with the first, in this ranking or in the potential's alone, so its values could have come first"], "bonding": "shortest distance across 2.55 Å (Te–P, the film's atom first); contacts within 1.17 times their covalent radii and 0.7 Å of both atoms' shortest: Te–P 4.4 per nm² at 2.55–2.69 Å, Te–V 8.1 per nm² at 2.88–3.28 Å", "structure": {"cell_A": [[3.137, 6.195, 0.0], [-18.824, 6.195, 0.0], [0.0, 0.0, 40.32]], "symbols": "P V V P P V V P P V V P P V V P P V V P P V V P P V V P P V V P P V V P P V V P P V V P P V V P P V V P P V V P P V V P P V V P P V V P P V V P P V V P P V V P P V V P P V V P P V V P P V V P P V V P P V V P P V V P P V V P P V V P P V V P P V V P P V V P P V V P P V V P P V V P Te Te Mo Mo Te Te Te Te Mo Mo Te Te Te Te Mo Mo Te Te Te Te Mo Mo Te Te Te Te Mo Mo Te Te Te Te Mo Mo Te Te Te Te Mo Mo Te Te Te Te Mo Mo Te Te Te Te Mo Mo Te Te Te Te Mo Mo Te Te Te Te Mo Mo Te Te Te Te Mo Mo Te Te", "substrate_atoms": 140, "positions_from_the_learned_potential_A": [[-14.12, 7.74, 7.37], [-15.69, 6.3, 8.43], [-15.69, 9.19, 8.43], [-14.12, 10.84, 9.11], [-15.69, 7.74, 10.2], [-14.12, 6.17, 11.03], [-14.12, 9.31, 11.03], [-12.55, 10.84, 11.93], [-14.12, 7.74, 12.82], [-15.69, 6.2, 13.73], [-15.69, 9.29, 13.73], [-14.12, 10.84, 14.64], [-15.69, 7.77, 15.54], [-14.12, 6.24, 16.41], [-14.1, 9.3, 16.44], [-12.52, 10.87, 17.29], [-14.04, 7.77, 18.31], [-15.59, 6.14, 19.05], [-15.55, 9.41, 19.04], [-13.97, 10.84, 20.11], [-10.98, 7.74, 7.37], [-12.55, 6.3, 8.43], [-12.55, 9.19, 8.43], [-10.98, 10.84, 9.11], [-12.55, 7.74, 10.2], [-10.98, 6.17, 11.03], [-10.98, 9.31, 11.03], [-12.55, 4.65, 11.93], [-10.98, 7.74, 12.82], [-12.55, 6.2, 13.73], [-12.55, 9.29, 13.73], [-10.98, 10.84, 14.64], [-12.56, 7.76, 15.51], [-10.98, 6.23, 16.37], [-10.98, 9.28, 16.39], [-12.54, 4.67, 17.17], [-10.95, 7.75, 18.24], [-12.48, 6.12, 18.91], [-12.45, 9.38, 19.01], [-14.01, 4.66, 19.96], [-7.85, 7.74, 7.37], [-9.42, 6.3, 8.43], [-9.42, 9.19, 8.43], [-10.98, 4.65, 9.11], [-9.41, 7.74, 10.2], [-7.85, 6.17, 11.03], [-7.84, 9.31, 11.03], [-9.41, 4.65, 11.93], [-7.84, 7.74, 12.82], [-9.41, 6.2, 13.73], [-9.41, 9.29, 13.73], [-10.98, 4.65, 14.64], [-9.41, 7.74, 15.5], [-7.85, 6.2, 16.4], [-7.84, 9.25, 16.39], [-9.42, 4.64, 17.2], [-7.87, 7.71, 18.27], [-9.45, 6.09, 18.94], [-9.39, 9.38, 18.86], [-11.0, 4.61, 19.94], [-4.71, 7.74, 7.37], [-6.28, 6.3, 8.43], [-6.28, 9.19, 8.43], [-7.84, 4.65, 9.11], [-6.27, 7.74, 10.2], [-4.71, 6.17, 11.03], [-7.84, 3.12, 11.03], [-6.28, 4.65, 11.93], [-4.71, 7.74, 12.82], [-6.27, 6.2, 13.73], [-9.41, 3.1, 13.73], [-7.84, 4.65, 14.64], [-6.27, 7.72, 15.52], [-4.72, 6.18, 16.44], [-7.85, 3.05, 16.42], [-6.31, 4.61, 17.29], [-4.8, 7.69, 18.3], [-6.4, 6.07, 19.03], [-9.48, 3.16, 18.93], [-7.99, 4.62, 20.08], [-1.57, 7.74, 7.37], [-3.14, 6.3, 8.43], [-6.28, 2.99, 8.43], [-4.71, 4.65, 9.11], [-3.14, 7.74, 10.2], [-1.57, 6.17, 11.03], [-4.71, 3.12, 11.03], [-3.14, 4.65, 11.93], [-4.71, 1.55, 12.82], [-3.14, 6.2, 13.73], [-6.27, 3.1, 13.73], [-4.71, 4.65, 14.64], [-3.13, 7.73, 15.54], [-1.57, 6.2, 16.48], [-4.71, 3.07, 16.46], [-3.14, 4.64, 17.34], [-1.62, 7.75, 18.37], [-3.2, 6.12, 19.12], [-6.43, 3.14, 19.05], [-4.8, 4.59, 19.95], [-17.26, 7.74, 7.37], [-0.0, 0.1, 8.43], [-0.0, 2.99, 8.43], [1.57, 4.65, 9.11], [0.0, 1.55, 10.2], [-17.26, 6.17, 11.03], [1.57, 3.12, 11.03], [-15.69, 10.84, 11.93], [-17.26, 7.74, 12.82], [-18.82, 6.2, 13.73], [0.0, 3.1, 13.73], [1.57, 4.65, 14.64], [0.01, 1.56, 15.56], [-17.23, 6.23, 16.45], [-17.24, 9.31, 16.47], [-15.65, 10.88, 17.32], [-17.16, 7.79, 18.35], [-18.69, 6.16, 19.13], [0.0, 3.15, 19.12], [1.62, 4.67, 19.96], [-1.57, 1.55, 7.37], [-0.0, 6.3, 8.43], [-3.14, 2.99, 8.43], [-1.57, 4.65, 9.11], [-3.14, 1.55, 10.2], [1.57, 6.17, 11.03], [-1.57, 3.12, 11.03], [-0.0, 4.65, 11.93], [-1.57, 1.55, 12.82], [0.0, 6.2, 13.73], [-3.14, 3.1, 13.73], [-1.57, 4.65, 14.64], [-3.14, 1.55, 15.56], [1.57, 6.21, 16.47], [-1.57, 3.08, 16.48], [-0.0, 4.65, 17.37], [-1.56, 1.53, 18.37], [-0.05, 6.14, 19.13], [-3.14, 3.15, 19.07], [-1.61, 4.63, 20.16], [-3.23, 3.34, 32.95], [-5.34, 6.44, 32.38], [-1.81, 4.56, 31.02], [-4.68, 4.15, 30.83], [-1.16, 2.27, 29.51], [-3.26, 5.38, 28.9], [0.15, 3.51, 25.87], [-3.44, 3.49, 25.41], [-1.35, 2.09, 23.99], [-3.74, 6.03, 24.05], [-1.69, 4.56, 22.86], [-5.18, 4.5, 22.43], [-16.31, 6.44, 32.95], [0.41, 3.35, 32.38], [-14.89, 7.66, 31.02], [-17.75, 7.25, 30.83], [-14.23, 5.37, 29.51], [-16.34, 8.48, 28.9], [-12.72, 6.58, 26.13], [-16.38, 6.58, 25.64], [-14.16, 5.58, 24.16], [-17.22, 8.54, 23.95], [-14.98, 7.56, 22.44], [0.17, 1.51, 21.79], [-7.42, 9.53, 32.95], [-12.66, 6.44, 32.38], [-9.13, 4.56, 31.02], [-12.0, 4.15, 30.83], [-5.34, 8.47, 29.51], [-10.58, 5.38, 28.9], [-7.09, 3.53, 25.89], [-7.62, 9.67, 25.34], [-5.42, 8.32, 24.01], [-11.16, 5.99, 24.01], [-8.95, 4.58, 22.8], [-12.65, 4.47, 22.33], [-1.67, 6.44, 32.95], [-6.91, 3.35, 32.38], [-3.38, 1.47, 31.02], [-3.11, 7.25, 30.83], [0.41, 5.37, 29.51], [-4.83, 2.29, 28.9], [-1.22, 0.42, 26.11], [-1.68, 6.63, 25.68], [0.49, 5.65, 24.12], [-5.6, 2.38, 23.97], [-3.39, 1.39, 22.3], [-3.85, 7.68, 21.86], [-14.74, 9.53, 32.95], [1.98, 6.44, 32.38], [-13.32, 10.76, 31.02], [-16.18, 10.34, 30.83], [-12.66, 8.47, 29.51], [-14.77, 11.58, 28.9], [-11.34, 9.69, 25.93], [-15.04, 9.66, 25.4], [-12.87, 8.3, 24.07], [-15.35, 12.2, 24.02], [-13.29, 10.75, 22.88], [2.03, 4.46, 22.41], [-8.99, 6.44, 32.95], [-11.09, 9.54, 32.38], [-7.57, 7.66, 31.02], [-10.43, 7.25, 30.83], [-6.91, 5.37, 29.51], [-9.02, 8.48, 28.9], [-5.37, 6.64, 26.12], [-9.03, 6.59, 25.61], [-6.78, 5.64, 24.13], [-9.88, 8.6, 23.98], [-7.56, 7.63, 22.45], [-11.38, 7.7, 21.94]], "relaxed_positions_A": [[-14.12, 7.74, 7.37], [-15.69, 6.3, 8.43], [-15.69, 9.19, 8.43], [-14.12, 10.84, 9.11], [-15.69, 7.74, 10.2], [-14.12, 6.17, 11.03], [-14.12, 9.31, 11.03], [-12.55, 10.84, 11.93], [-14.12, 7.74, 12.82], [-15.69, 6.2, 13.73], [-15.69, 9.29, 13.73], [-14.12, 10.84, 14.64], [-15.68, 7.77, 15.55], [-14.11, 6.24, 16.44], [-14.1, 9.32, 16.47], [-12.51, 10.88, 17.33], [-14.0, 7.78, 18.3], [-15.54, 6.2, 19.13], [-15.53, 9.36, 19.16], [-13.94, 10.87, 20.1], [-10.98, 7.74, 7.37], [-12.55, 6.3, 8.43], [-12.55, 9.19, 8.43], [-10.98, 10.84, 9.11], [-12.55, 7.74, 10.2], [-10.98, 6.17, 11.03], [-10.98, 9.31, 11.03], [-12.55, 4.65, 11.93], [-10.98, 7.74, 12.82], [-12.55, 6.2, 13.73], [-12.55, 9.29, 13.73], [-10.98, 10.84, 14.64], [-12.55, 7.77, 15.52], [-10.98, 6.22, 16.39], [-10.99, 9.3, 16.4], [-12.53, 4.67, 17.24], [-10.91, 7.77, 18.19], [-12.41, 6.19, 19.0], [-12.39, 9.37, 19.07], [-13.94, 4.68, 19.97], [-7.85, 7.74, 7.37], [-9.42, 6.3, 8.43], [-9.42, 9.19, 8.43], [-10.98, 4.65, 9.11], [-9.41, 7.74, 10.2], [-7.85, 6.17, 11.03], [-7.84, 9.31, 11.03], [-9.41, 4.65, 11.93], [-7.84, 7.74, 12.82], [-9.41, 6.2, 13.73], [-9.41, 9.29, 13.73], [-10.98, 4.65, 14.64], [-9.41, 7.74, 15.5], [-7.83, 6.19, 16.4], [-7.84, 9.26, 16.38], [-9.41, 4.62, 17.24], [-7.89, 7.71, 18.2], [-9.45, 6.12, 18.94], [-9.34, 9.35, 18.91], [-10.96, 4.6, 19.92], [-4.71, 7.74, 7.37], [-6.28, 6.3, 8.43], [-6.28, 9.19, 8.43], [-7.84, 4.65, 9.11], [-6.27, 7.74, 10.2], [-4.71, 6.17, 11.03], [-7.84, 3.12, 11.03], [-6.28, 4.65, 11.93], [-4.71, 7.74, 12.82], [-6.27, 6.2, 13.73], [-9.41, 3.1, 13.73], [-7.84, 4.65, 14.64], [-6.26, 7.72, 15.52], [-4.71, 6.17, 16.47], [-7.84, 3.06, 16.43], [-6.3, 4.62, 17.33], [-4.8, 7.7, 18.28], [-6.43, 6.13, 19.09], [-9.5, 3.1, 18.95], [-8.0, 4.6, 20.03], [-1.57, 7.74, 7.37], [-3.14, 6.3, 8.43], [-6.28, 2.99, 8.43], [-4.71, 4.65, 9.11], [-3.14, 7.74, 10.2], [-1.57, 6.17, 11.03], [-4.71, 3.12, 11.03], [-3.14, 4.65, 11.93], [-4.71, 1.55, 12.82], [-3.14, 6.2, 13.73], [-6.27, 3.1, 13.73], [-4.71, 4.65, 14.64], [-3.13, 7.72, 15.55], [-1.57, 6.19, 16.51], [-4.71, 3.07, 16.49], [-3.15, 4.63, 17.39], [-1.64, 7.72, 18.36], [-3.25, 6.14, 19.17], [-6.42, 3.1, 19.1], [-4.85, 4.61, 20.05], [-17.26, 7.74, 7.37], [-0.0, 0.1, 8.43], [-0.0, 2.99, 8.43], [1.57, 4.65, 9.11], [0.0, 1.55, 10.2], [-17.26, 6.17, 11.03], [1.57, 3.12, 11.03], [-15.69, 10.84, 11.93], [-17.26, 7.74, 12.82], [-18.82, 6.2, 13.73], [0.0, 3.1, 13.73], [1.57, 4.65, 14.64], [0.0, 1.56, 15.57], [-17.24, 6.23, 16.49], [-17.24, 9.31, 16.51], [-15.65, 10.86, 17.38], [-17.17, 7.77, 18.36], [-18.74, 6.18, 19.19], [0.02, 3.13, 19.16], [1.63, 4.65, 20.07], [-1.57, 1.55, 7.37], [-0.0, 6.3, 8.43], [-3.14, 2.99, 8.43], [-1.57, 4.65, 9.11], [-3.14, 1.55, 10.2], [1.57, 6.17, 11.03], [-1.57, 3.12, 11.03], [-0.0, 4.65, 11.93], [-1.57, 1.55, 12.82], [0.0, 6.2, 13.73], [-3.14, 3.1, 13.73], [-1.57, 4.65, 14.64], [-3.13, 1.54, 15.57], [1.58, 6.2, 16.51], [-1.57, 3.09, 16.52], [0.0, 4.65, 17.4], [-1.57, 1.54, 18.38], [-0.03, 6.16, 19.19], [-3.2, 3.12, 19.18], [-1.61, 4.63, 20.14], [-3.55, 3.39, 32.99], [-5.65, 6.5, 32.41], [-2.13, 4.62, 31.05], [-4.99, 4.2, 30.86], [-1.47, 2.32, 29.55], [-3.58, 5.44, 28.93], [0.26, 3.56, 25.44], [-3.43, 3.49, 25.3], [-1.41, 2.07, 23.8], [-3.73, 6.06, 23.98], [-1.73, 4.57, 22.73], [-5.38, 4.48, 22.58], [-16.62, 6.49, 32.99], [0.1, 3.4, 32.41], [-15.2, 7.72, 31.05], [-18.06, 7.3, 30.86], [-14.54, 5.42, 29.55], [-16.65, 8.54, 28.93], [-12.81, 6.63, 25.85], [-16.52, 6.46, 25.75], [-14.56, 6.03, 23.9], [-17.0, 8.17, 23.75], [-15.09, 7.72, 21.8], [0.15, 1.41, 21.69], [-7.73, 9.59, 32.99], [-12.97, 6.5, 32.41], [-9.45, 4.62, 31.05], [-12.31, 4.2, 30.86], [-5.66, 8.52, 29.55], [-10.9, 5.44, 28.93], [-6.98, 3.61, 25.36], [-7.68, 9.62, 24.97], [-5.43, 8.3, 23.68], [-11.23, 6.02, 23.78], [-8.94, 4.62, 22.55], [-12.99, 4.45, 22.41], [-1.98, 6.49, 32.99], [-7.22, 3.4, 32.41], [-3.7, 1.52, 31.05], [-3.42, 7.3, 30.86], [0.1, 5.42, 29.55], [-5.15, 2.34, 28.93], [-1.3, 0.5, 26.02], [-1.79, 6.56, 25.82], [0.19, 6.08, 24.0], [-5.3, 2.04, 23.77], [-3.32, 1.53, 21.85], [-3.74, 7.6, 21.67], [-15.05, 9.59, 32.99], [1.67, 6.5, 32.41], [-13.63, 10.81, 31.05], [-16.5, 10.4, 30.86], [-12.98, 8.52, 29.55], [-15.08, 11.63, 28.93], [-11.26, 9.69, 25.26], [-15.05, 9.59, 25.25], [-13.03, 8.24, 23.69], [-15.4, 12.18, 23.98], [-13.44, 10.76, 22.67], [1.74, 4.43, 22.6], [-9.3, 6.49, 32.99], [-11.4, 9.6, 32.41], [-7.88, 7.72, 31.05], [-10.74, 7.3, 30.86], [-7.22, 5.42, 29.55], [-9.33, 8.54, 28.93], [-5.43, 6.77, 25.94], [-9.21, 6.51, 25.57], [-7.06, 6.11, 23.92], [-9.66, 8.18, 23.52], [-7.37, 7.71, 21.8], [-11.49, 7.62, 21.56]], "largest_force_eV_per_A": 0.075}, "notes_on_the_results": {"warnings": ["MoTe₂ has few states at its Fermi level, which its faces, strain or doping can therefore move, and it's calculated without spin–orbit coupling.", "The joined cell has rearranged, moving an atom of Mo in MoTe₂ by 1.4 Å, and another search could end elsewhere.", "In the joined cell, through much of the slab of MoTe₂, some distances between neighbours have changed by about 0.4 Å beyond any strain, so it may no longer have the structure that is named."]}, "run_times": ["structure search with the learned potential PET-MAD and D3 (212 atoms): 320 s on 16 vCPUs (AMD EPYC).", "r²SCAN+rVV10 relaxation of a slab in our DFT code, 5 runs (72 to 212 atoms): 155 to 1,415 s each on 16 vCPUs (AMD EPYC, Intel Xeon).", "r²SCAN+rVV10 single point of a slab in our DFT code, 2 runs (212 atoms): 343 to 433 s each on 60 vCPUs (Intel Xeon).", "r²SCAN+rVV10 single point of a slab in our DFT code, 3 runs (72 to 140 atoms): 127 to 384 s each on 16 vCPUs (AMD EPYC, Intel Xeon)."]}